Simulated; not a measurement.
{"formula": "AgBi5Se8", "space_group": "F-43m", "property": "lattice thermal conductivity", "of": {"temperature_K": 600}, "method": {"name": "the phonons' Boltzmann equation with three-phonon, four-phonon and isotope scattering, and wave-like tunnelling between branches, on forces from r²SCAN+rVV10", "program": "The DFT code, phono3py 4.13 and FourPhonon 1.3, with our own scripts for the force constants", "known_error": "In our tests near 300 K, some in PBEsol, crystals that were too anharmonic for this method or had imaginary modes came out at 0.3 to 4 times the measured value."}, "notes": ["The crystal is taken as perfectly ordered, and any mixing of its elements on one kind of site, as in a solid solution, would usually lower the conductivity, and greatly if their masses differ widely.", "An element's sites are numbered in the order in which the structure lists them.", "Wavevectors q are in the reciprocal axes of the conventional cell.", "The vibrations are calculated without spin–orbit coupling, which can shift them with such heavy atoms.", "The remaining notes are on the crystal's structure and ground state.", "r²SCAN+rVV10 puts Cu's and Ag's filled d levels too high, so such a compound's gap is typically 0.6 to 1.1 eV too narrow, and can close.", "With spin–orbit coupling a gap in r²SCAN+rVV10 is usually too narrow, so it needn't be nearer the real one than the gap without."], "caution": "Some of these results are doubtful; see the notes after them.", "values": {"conductivity_W_per_m_K": null}, "structure": {"cell": {"a": 12.026}, "sites": [["Ag", "4a", 0, 0, 0], ["Bi", "4c", 0.25, 0.25, 0.25], ["Bi", "16e", 0.6299, 0.6299, 0.6299], ["Se", "16e", 0.3832, 0.3832, 0.3832], ["Se", "16e", 0.8711, 0.8711, 0.8711]], "relaxed_in": "r²SCAN+rVV10", "starting_structure": "a calculated one from the Alexandria database"}, "ground_state": {"method": "r²SCAN+rVV10", "program": "dft", "energy_above_hull_meV_per_atom": 69, "magnetic_order": "none"}, "notes_on_the_results": {"notes": ["The conductivity isn't settled, since in displacements as large as thermal motion's at 600 K the cubic forces are 34.1% of the harmonic ones, and we trust force constants of the lattice at rest only up to 30%. The fitted force constants give no imaginary phonon.", "Its phonons' widths are on average 15.2% of their frequencies, counting none as over 100%, where we trust this perturbation theory only up to 8%. The solution itself came to 0.38 W/(m K), as a mean over directions. That and the figures below may be far off, and count as no values. In our tests, crystals that were too anharmonic mostly came out at 0.4 to 0.9 times their measured conductivities, but CuI at 4 times. The force constants were fitted to the forces in 56 randomly displaced supercells, with Born charges found by perturbation theory with r²SCAN.", "The heat capacity is 1.33 MJ/(m³ K). In displacements as large as classical thermal motion's, the cubic forces are 34% of the harmonic ones. The strongest bonds set that figure, which says little of a loosely held atom. Over all the modes, most of which carry little heat, the phonons' widths are on average 15.2% of their frequencies. Four-phonon collisions make 19% of the scattering of those that carry the heat.", "Half of the heat is carried by phonons below 18 cm⁻¹, and nine tenths below 72, in a spectrum that reaches 189 and whose widest gap runs from 139 to 150. Half is carried by free paths of over 3.7 nm, in modes that hold 0.98% of the heat capacity. Half is carried by phonons that are faster than 0.99 km/s, and half by those that live longer than 3.4 ps. These medians follow whichever modes still carry the heat, so more scattering can raise them.", "By frequency, in steps of 10 cm⁻¹ from zero, the shares of the heat are 16, 42, 10, 7, 5, 5, 4, 2, 2 and 1%, with 5% above 100. By branch, counted from the lowest at each wavevector, the first 6 carry 14, 26, 26, 1, 2 and 6%, and the other 36 together 25%.", "These are the 8 modes with the largest shares of the heat on this mesh of 729 wavevectors, each with its number of equivalent wavevectors, its frequency, speed and lifetime, and their joint share: branch 3 at q = (1/9, 1/9, 1/9), ×8, 16 cm⁻¹, 3.0 km/s, 12 ps, 14.7%; branch 3 at q = (2/9, 0, 0), ×6, 18 cm⁻¹, 2.9 km/s, 11 ps, 8.6%; branch 1 at q = (1/9, 1/9, 1/9), ×8, 5 cm⁻¹, 0.91 km/s, 27 ps, 3.1%; branch 2 at q = (1/9, 1/9, 1/9), ×8, 5 cm⁻¹, 0.91 km/s, 27 ps, 3.1%; branch 2 at q = (1/3, 1/9, 1/9), ×24, 10 cm⁻¹, 1.00 km/s, 7.8 ps, 2.3%; branch 3 at q = (2/9, 2/9, 0), ×12, 25 cm⁻¹, 2.0 km/s, 3.2 ps, 2.2%; branch 6 at q = (1/3, 1/9, 1/9), ×24, 30 cm⁻¹, 2.4 km/s, 1.1 ps, 2.0%; branch 1 at q = (2/9, 0, 0), ×6, 6 cm⁻¹, 0.95 km/s, 21 ps, 1.9%. The modes nearest Γ also stand for the longer waves that the mesh misses, so their shares, and those of the lowest frequencies, depend on the mesh. The four-phonon rates are sampled at random, so the lifetime and share of a mode that is scattered mostly that way can be far off.", "It would be 9% higher without four-phonon scattering, the same with one isotope of each element, and 1% lower by relaxation times, which treat every collision as resisting the flow. Tunnelling between modes gives 64% of it, or 0.25 W/(m K), which is left out of the shares of the heat above. Our own correction for the longest sound waves, which phono3py's mesh samples poorly, gives 5% of the conductivity. In grains of 100 nm, whose walls scatter every phonon, it is 0.37 W/(m K), or 97% as much. That includes 0.25 W/(m K) of tunnelling, which was calculated again with the walls' scattering added to the modes' widths. Of the heat in those grains, tunnelling aside, half is carried below 18 cm⁻¹ and nine tenths below 79, and the lowest three branches carry 62%. Tunnelling isn't calculated again for the mean values without four-phonon scattering and with one isotope of each element, but is held at 0.25 W/(m K).", "By the fitted force constants, the lowest optical mode at Γ is 26 cm⁻¹, with 76% of its kinetic energy on Bi (76% on Bi2) and 24% on Se (14% on Se2 and 11% on Se1); and the lowest mode of the waves that double the cell, at X, is 13 cm⁻¹, moving the atoms mostly across the wavevector, with 55% of its kinetic energy on Bi (49% on Bi2) and 45% on Se (26% on Se1 and 18% on Se2). Under 40 cm⁻¹ the fit can be off by tens of cm⁻¹, and can hide a weak instability. A mode can be low because its atoms are heavy, so these shares needn't show which atom is held most loosely.", "At 600 K its phonons are strongly damped. Heat then also shifts their frequencies, which is left out, and can change the value by a third or more.", "A separate calculation of its harmonic spectrum, by frozen waves, found no imaginary mode at its own wavevectors."]}, "run_times": {"this_property": ["Drawing of randomly displaced supercells: 1 s on 4 vCPUs (AMD EPYC).", "r²SCAN+rVV10 single point, 60 runs: from 10 s (42 atoms, 4 k-points) to 56 s (70 atoms, 9 k-points) on 16 vCPUs (AMD EPYC), summing to 24 min.", "r²SCAN DFPT permittivity and Born charges with their ground state (14 atoms, 4×4×4 k-mesh, further k-points of its own for the field's response): 20 s on 16 vCPUs (AMD EPYC).", "phono3py and FourPhonon, phonon Boltzmann transport with three-phonon scattering and randomly sampled four-phonon processes, after a fit of force constants to given forces (14 atoms, 729 three-phonon q-points): 2.1 min on 16 vCPUs (AMD EPYC).", "Together these used 7.1 vCPU-hours."]}}